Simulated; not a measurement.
{"formula": "AuAlS2", "space_group": "C2/c", "property": "effective masses", "method": {"name": "r²SCAN without spin–orbit coupling or phonons, as the bare bands' conductivity masses, averaged over each edge's carriers at 300 K", "program": "The DFT code and BoltzTraP2 26.3.1", "known_error": "In our tests against HSE06 with spin–orbit coupling, r²SCAN's mean masses were 8% off for the electrons of 12 semiconductors and 13% off for the holes of nine, which were mostly too light."}, "notes": ["A carrier's mass is the harmonic mean over directions.", "The distance to the next band is the least at one k-point, among the states within 0.1 eV of the edge.", "Spin–orbit coupling on its heavy atoms can change the masses markedly.", "Coordinates of k are in the reciprocal axes of the conventional cell.", "The remaining notes are on the crystal's structure and ground state.", "The gap in r²SCAN is typically 20 to 30% too narrow, by our tests.", "With spin–orbit coupling a gap in r²SCAN is usually too narrow, so it needn't be nearer the real one than the gap without."], "structure": {"cell": {"a": 14.511, "b": 3.555, "c": 6.156, "beta": 107.24}, "sites": [["Au", "4a", 0, 0, 0], ["Al", "4c", 0.25, 0.25, 0], ["S", "8f", 0.1575, 0.2267, 0.6057]], "relaxed_in": "r²SCAN", "starting_structure": "a calculated one from the Alexandria database"}, "values": {"electron_mass_mₑ": 0.29, "electron_masses_by_direction_mₑ": {"at 26° from c": 0.16, "along b": 0.37, "at 19° from [101]": 0.78}, "electron_density_of_states_mass_mₑ": 0.36, "effective_density_of_conduction_states_at_300_K_per_cm3": 5.4e+18, "conduction_bottom_at": "zone-boundary point k = (1, 0, 0)", "distance_to_the_next_conduction_band_eV": 1.97, "hole_mass_mₑ": 0.54, "hole_masses_by_direction_mₑ": {"at 8° from c": 0.27, "along b": 0.95, "at 8° from the normal to the bc plane": 1.2}, "hole_density_of_states_mass_mₑ": 1.8, "effective_density_of_valence_states_at_300_K_per_cm3": 5.8e+19, "valence_top_at": "zone-boundary point k = (0.5, 0.5, 0)", "distance_to_the_next_valence_band_eV": 1.39}, "ground_state": {"method": "r²SCAN", "program": "dft", "energy_above_hull_meV_per_atom": 37, "magnetic_order": "none"}, "notes_on_the_results": {"notes": ["The remaining notes are on the crystal's structure and ground state.", "The crystal lies 37 meV per atom above another structure of this formula, one from OQMD in space group R-3m."]}, "run_times": {"this_property": ["r²SCAN single point with band energies (8 atoms, 64 k-points, bands at 112 k-points): 13 s on 4 vCPUs (Intel Xeon).", "r²SCAN single point with band energies, 4 runs (8 atoms, 64 k-points): from 5 s (bands at 265 k-points) to 10 s (bands at 286 k-points) on 16 vCPUs, summing to 27 s.", "BoltzTraP2, band interpolation and Boltzmann transport (8 atoms, 2 bands, 623 irreducible k-points): 7 s on 4 vCPUs (AMD EPYC).", "Together these used 8.5 vCPU-minutes."]}}